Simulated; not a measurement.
{"formula": "C7H13BF3N", "space_group": "P2_1/m", "property": "effective masses", "method": {"name": "r²SCAN+rVV10 without spin–orbit coupling or phonons, as the bare bands' conductivity masses, averaged over each edge's carriers at 300 K", "program": "The DFT code and BoltzTraP2 26.3.1"}, "notes": ["A carrier's mass is the harmonic mean over directions.", "The distance to the next band is the least at one k-point, among the states within 0.1 eV of the edge.", "Coordinates of k are in the reciprocal axes of the conventional cell.", "The remaining notes are on the crystal's structure and ground state.", "In a crystal of molecules, the gap in r²SCAN+rVV10 was typically 35 to 45% narrower than by G₀W₀ in our tests."], "caution": "Some of these results are doubtful; see the notes after them.", "values": {"electron_mass_mₑ": 0.89, "electron_masses_by_direction_mₑ": {"along b": 0.81, "at 3° from the normal to the ab plane": 0.88, "at 3° from a": 0.99}, "electron_density_of_states_mass_mₑ": 0.86, "effective_density_of_conduction_states_at_300_K_per_cm3": 2e+19, "conduction_bottom_at": "Γ", "distance_to_the_next_conduction_band_eV": 0.54, "hole_mass_mₑ": 8.6, "hole_masses_by_direction_mₑ": {"at 12° from c": 6.8, "at 12° from the normal to the bc plane": 9.3, "along b": 11}, "hole_density_of_states_mass_mₑ": 13, "effective_density_of_valence_states_at_300_K_per_cm3": 1.2e+21, "valence_top_at": "near k = (0.23, 0.04, 0.45)", "distance_to_the_next_valence_band_eV": 0.0}, "structure": {"cell": {"a": 5.832, "b": 8.552, "c": 7.698, "beta": 95.59}, "sites": [["C", "2e", 0.0274, 0.25, 0.1166], ["C", "2e", 0.1075, 0.25, 0.3128], ["C", "2e", 0.8969, 0.25, 0.4162], ["C", "4f", 0.2482, 0.6051, 0.6334], ["C", "4f", 0.322, 0.6074, 0.8306], ["H", "2e", 0.9497, 0.25, 0.5561], ["H", "4f", 0.0856, 0.1468, 0.051], ["H", "4f", 0.1495, 0.4989, 0.6006], ["H", "4f", 0.2124, 0.1465, 0.3458], ["H", "4f", 0.2559, 0.5066, 0.8957], ["H", "4f", 0.3989, 0.6033, 0.5596], ["H", "4f", 0.5084, 0.6093, 0.8596], ["B", "2e", 0.6927, 0.25, 0.8779], ["N", "2e", 0.7693, 0.25, 0.0859], ["F", "2e", 0.4542, 0.25, 0.8539], ["F", "4f", 0.2166, 0.6159, 0.1909]], "relaxed_in": "r²SCAN+rVV10", "starting_structure": "a measured one from the Crystallography Open Database"}, "ground_state": {"method": "r²SCAN+rVV10", "program": "dft", "energy_above_hull_meV_per_atom": 90, "magnetic_order": "none"}, "notes_on_the_results": {"notes": ["The remaining notes are on the crystal's structure and ground state.", "Its volume ends 11% smaller than in the measured structure from which it began. The calculation leaves out thermal and zero-point expansion."], "on_the_method": {"known_error": "We have no test on crystals of molecules or on bands as narrow as its holes', whose masses depend strongly on the functional, and whose real carriers often hop as small polarons."}}, "run_times": {"this_property": ["r²SCAN+rVV10 single point with band energies, 6 runs (50 atoms, 24 k-points): from 5 s (bands at 1 k-point) to 30 s (bands at 320 k-points) on 16 vCPUs (AMD EPYC), summing to 1.7 min.", "BoltzTraP2, band interpolation and Boltzmann transport (50 atoms, 7 bands, 564 irreducible k-points): 5 s on 4 vCPUs (Intel Xeon).", "Together these used 28 vCPU-minutes."]}}